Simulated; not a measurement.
{"formula": "Cs3Al2Sb3", "space_group": "P2_1/m", "property": "point defect", "of": {"defect": "interstitial Al"}, "method": {"name": "r²SCAN+rVV10 supercell at one k-point, searched from several starting structures in PBEsol, corrected for its size, and set against HSE06's band edges", "program": "VASP 6.6.1, with our DFT code for the band edges and the permittivity, and pydefect 0.10.1 for the correction"}, "notes": ["Charges from +3 to −1 were calculated, in a supercell of 48 atoms whose images lie 10.7 Å apart. There, at one mean-value k-point, away from Γ, VASP relaxed 18 defect structures with PBEsol, and then, with r²SCAN+rVV10, the best at each charge that the defect held. A relaxation stops, often at its first step in the second functional, once it is predicted to gain under 4 meV more in the first or 8 meV in the second, and that gain is counted. One that runs out of steps may have up to 50 meV left. The size correction (after Kumagai and Oba) uses a static permittivity of 9.7 to 15.3 by axis.", "The remaining notes are on the crystal's structure and ground state.", "Without spin–orbit coupling, a narrow gap in r²SCAN+rVV10 of a compound of Sb, Te, Hg or Tl can be too wide as well as too narrow."], "caution": "Some of these results are doubtful; see the notes after them.", "values": {"host_band_gap_eV": 1.26, "stable_charges": [2, 1, 0], "transition_levels": [{"charges": "+2/+1", "above_valence_band_eV": 0.19, "below_conduction_band_eV": 1.07}, {"charges": "+1/0", "above_valence_band_eV": 0.91, "below_conduction_band_eV": 0.34}], "formation_energy_with_fermi_level_at_valence_band_top_eV": {"+2": 1.18, "+1": 1.36, "0": 2.28, "-1": 3.56}, "formation_energy_with_fermi_level_in_mid_gap_eV": 1.99, "growth_for_these_energies": {"favours_the_defect": "most", "chemical_potentials_from_elements_at_0_K_eV": {"Al": 0.0}, "in_equilibrium_with": ["elemental Al"]}, "opposite_growth": {"chemical_potentials_from_elements_at_0_K_eV": {"Al": -0.44}, "in_equilibrium_with": ["solid CsSb from the Materials Project"], "adds_to_formation_energy_eV": 0.44}, "unpaired_electrons": {"+2": 1, "+1": 0, "0": 1}, "capture_of_a_carrier": {"charge_before": 0, "captures": "hole", "zero_phonon_line_eV": 0.91, "relaxation_energy_eV": 0.26, "mean_phonon_energy_meV": 23, "huang_rhys_factor": null, "classical_barrier_to_nonradiative_capture_eV": null, "emission_peak_if_radiative_eV": 0.65, "emission_width_at_300_K_eV": 0.28}}, "structure": {"cell": {"a": 8.562, "b": 6.374, "c": 11.609, "beta": 109.52}, "sites": [["Cs", "2e", 0.0352, 0.25, 0.1455], ["Cs", "2e", 0.3499, 0.25, 0.9416], ["Cs", "2e", 0.9632, 0.25, 0.5973], ["Al", "4f", 0.4886, 0.4992, 0.3476], ["Sb", "2e", 0.3171, 0.25, 0.4629], ["Sb", "2e", 0.6812, 0.25, 0.2682], ["Sb", "2e", 0.718, 0.25, 0.8219]], "relaxed_in": "r²SCAN+rVV10", "starting_structure": "a guess, made by putting other elements into another crystal's structure, and relaxing or resizing it with learned potentials"}, "ground_state": {"method": "r²SCAN+rVV10", "program": "our DFT code", "energy_above_hull_meV_per_atom": 0, "magnetic_order": "none"}, "notes_on_the_results": {"notes": ["Aligned by the mean electrostatic potential, HSE06's valence-band top lies 0.21 eV below r²SCAN+rVV10's, and its conduction-band bottom 0.07 eV above r²SCAN+rVV10's, whose gap is 0.98 eV with the supercell's settings. These values leave out spin–orbit coupling, which narrows the ground state's gap by 0.02 eV. Unless it is said below, a deep level stays put while those edges move, so its depth changes by that edge's shift.", "No negative state was found to be stable in the gap (though the crossing (0/−1) lies only 0.03 eV inside the conduction band).", "At a charge of +2, with one unpaired electron, it has 3 Sb at 2.64 to 2.90 Å and 2 Al at 2.90 Å, and one Cs atom has moved 1.1 Å away from it. At a charge of +1, it has 2 Sb at 2.69 to 2.97 Å and 2 Al at 2.94 to 3.10 Å, and one Cs atom has moved 1.3 Å away from it. At a charge of 0, with one unpaired electron and 34% of the atoms' spin on one Al, it has 2 Sb at 2.76 to 3.09 Å and 2 Al at 2.81 to 2.93 Å, and one Cs atom has moved 1.3 Å away from it.", "At a charge of −1 it or the atoms near it can rearrange, but the best such structure that was found misses being stable by 0.03 eV where it comes nearest: it has 1 Al at 2.51 Å, 1 Sb at 2.59 Å and 2 Cs at 3.48 Å, and one Sb atom has moved 1.0 Å away from it.", "At a charge of 0 the defect can capture a hole from the valence-band top, which frees 0.91 eV. The atoms then move, by 4.2 amu^½ Å in mass-weighted distance, and give 0.26 eV to phonons, so the emission peaks at 0.65 eV. Of that relaxation, 0.07 eV is the correction for the cell's size, mostly for the ions' polarisation beyond it. The motion and its forces are only those within the cell. By the forces that set off that motion, the phonons' mean energy is 23 meV. That makes the band 0.18 eV wide at half its height in the cold, and 0.28 eV at 300 K. The classical barrier to capture and the Huang–Rhys factor are too sensitive to the small forces that were left on the initial structure to be given. Any error in HSE06's gap passes into these energies. Stiff modes rule the phonons' mean energy, so a Huang–Rhys factor made from it would be a lower bound. In our tests in GaN, this method's emission peaks were 0.15 to 0.9 eV too low.", "That near the valence-band top, and at so high a charge, (+2/+1) may not lie in the gap at all, given the error of the correction for the cell's size. At a charge of −1, besides the usual starting structures, one of the structures began with this Al in the void that it takes at a charge of +1, and one in another void that was used for the positive charges. In r²SCAN+rVV10 the best structure at −1 came from such a starting structure. Each new best structure was then relaxed at the charges beside its own too, and gave nothing clearly lower there. At −1, r²SCAN+rVV10 relaxed more than one structure, and the first was kept unless another lay over 0.05 eV lower, both with and without the size correction.", "These numbers aren't settled, and are only for information. With the Fermi level at the valence-band top, the formation energy came out at 2.00 eV at a charge of +3.", "The level (+2/+1) lies inside r²SCAN's own valence band, and would leave the gap if it moved with that edge to HSE06's. Each charge's spin was chosen at a k-point that splits degenerate levels, and in PBEsol unless another came close there, so a higher one may be the true one. Only its likeliest places were calculated, so a lower one may have been missed. Only the nearest neighbours are listed, so longer bonds may be left out."], "on_the_method": {"known_error": "This sort of defect wasn't checked systematically, but donors' levels deeper than 0.1 eV were 0.4 eV from measured ones on average, and anion vacancies' 0.6 eV; formation energies were 0.5 eV off for Schottky and Frenkel pairs, nearly all in halides, and a like calculation of neutral oxygen vacancies was 0.8 eV off."}}, "run_times": {"this_property": ["Our DFT code, r²SCAN single point (16 atoms, 18 k-points): 5 s on 4 vCPUs (AMD EPYC).", "Our DFT code, r²SCAN single point (16 atoms, 72 k-points): 6 s on 16 vCPUs (AMD EPYC).", "Our DFT code, r²SCAN single point with band energies, 2 runs (16 atoms, 18 k-points): 6 s (bands at 27 k-points) and 8 s (bands at 56 k-points) on 16 vCPUs (AMD EPYC).", "Our DFT code, r²SCAN single point with band energies (16 atoms, 36 k-points, bands at 4 k-points): 10 s on 4 vCPUs (AMD EPYC).", "Our DFT code, HSE06 single point with band energies (16 atoms, 24 k-points, bands at 4 k-points): 1.8 min on 32 vCPUs (AMD EPYC).", "Our DFT code, r²SCAN DFPT Γ-point phonons, permittivity and Born charges with their ground state (16 atoms, 36 k-points, further k-points of its own for the field's response): 71 s on 16 vCPUs (AMD EPYC).", "pydefect, finite-size charge corrections, 21 runs: 1 to 3 s each on 4 vCPUs, summing to 41 s.", "Its runs, timed or not, include those on the perfect crystal, and any on an element, but not those behind its hull of competing phases."]}}